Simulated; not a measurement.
{"formula": "Y3CoGa3Si2", "space_group": "P-62m", "property": "Bader charges", "method": {"name": "r²SCAN, with Bader's analysis of the density", "program": "our DFT code", "known_error": "In our tests on over 100 crystals, our DFT code's and VASP's mean charges of an element differed by 0.01 e in the median, and by about 0.3 e at most, in perchlorates, where our DFT code's match a calculation with all the electrons."}, "notes": ["A Bader charge is not an oxidation state: in a salt it's usually smaller, and in an alloy it also counts how the atoms share the space.", "Our own script averages the atoms' charges, and gives any maximum of the density on a bond between two like atoms of a non-metal or metalloid to those atoms.", "Electrons between the atoms, as in an electride, count as an atom's unless the density has a maximum there.", "The remaining notes are on the crystal's structure and ground state.", "r²SCAN puts the magnetic metals Cr, Fe and Co too low in energy beside many of their compounds, so one that has been made can seem unstable, most of all where that element is among its competing phases."], "caution": "The crystal's structure or ground state is in some doubt; see the notes after the results.", "values": {"mean_charges_e": {"Y": 1.57, "Co": -0.82, "Ga": -0.28, "Si": -1.53}, "mean_basin_volumes_Å3": {"Y": 15.3, "Co": 16.6, "Ga": 18.3, "Si": 24.9}}, "structure": {"cell": {"a": 6.847, "c": 4.125}, "sites": [["Y", "3f", 0.4016, 0, 0], ["Co", "1a", 0, 0, 0], ["Ga", "3g", 0.7675, 0, 0.5], ["Si", "2d", "1/3", "2/3", 0.5]], "relaxed_in": "r²SCAN", "starting_structure": "a calculated one from the Alexandria database"}, "ground_state": {"method": "r²SCAN", "program": "our DFT code", "energy_above_hull_meV_per_atom": 110, "magnetic_order": "antiferromagnetic"}, "notes_on_the_results": {"notes": ["The remaining notes are on the crystal's structure and ground state.", "Only some starts reach its moments, and DFT often gives such a metal moments that the real one lacks, so this one's may not be real."]}, "run_times": {"this_property": ["Our DFT code, r²SCAN single point with Bader charges (18 atoms, 384 k-points, spin-polarised): 63 s on 16 vCPUs (AMD EPYC)."]}}